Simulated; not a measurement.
{"formula": "Ba3TiNb4O15", "space_group": "Pc", "property": "Bader charges", "method": {"name": "r²SCAN, with Bader's analysis of the density", "program": "our DFT code", "known_error": "In our tests on over 100 crystals, our DFT code's and VASP's mean charges of an element differed by 0.01 e in the median, and by about 0.3 e at most, in perchlorates, where our DFT code's match a calculation with all the electrons."}, "notes": ["Sites are numbered by element in the order of the structure's list, and are given only where an element's atoms differ by 0.05 e or more.", "A Bader charge is not an oxidation state: in a salt it's usually smaller, and in an alloy it also counts how the atoms share the space.", "Our own script averages the atoms' charges, and gives any maximum of the density on a bond between two like atoms of a non-metal or metalloid to those atoms.", "The remaining notes are on the crystal's structure and ground state.", "The gap in r²SCAN is typically 20 to 30% too narrow, by our tests."], "structure": {"cell": {"a": 4.03, "b": 12.575, "c": 12.589, "beta": 90}, "sites": [["Ba", "2a", 0, 0.0576, 0], ["Ba", "2a", 0.0042, 0.3999, 0.348], ["Ba", "2a", 0.987, 0.2473, 0.6518], ["Ti", "2a", 0.4637, 0.1746, 0.4456], ["Nb", "2a", 0.4665, 0.3258, 0.8743], ["Nb", "2a", 0.4734, 0.0363, 0.7373], ["Nb", "2a", 0.473, 0.4624, 0.5853], ["Nb", "2a", 0.555, 0.2472, 0.1595], ["O", "2a", 0.0068, 0.0404, 0.7277], ["O", "2a", 0.0073, 0.3275, 0.8594], ["O", "2a", 0.0083, 0.4579, 0.5735], ["O", "2a", 0.011, 0.2468, 0.1525], ["O", "2a", 0.0232, 0.1765, 0.4457], ["O", "2a", 0.5048, 0.2403, 0.9961], ["O", "2a", 0.5039, 0.3885, 0.719], ["O", "2a", 0.5058, 0.0312, 0.3723], ["O", "2a", 0.5055, 0.1814, 0.7899], ["O", "2a", 0.5074, 0.0919, 0.1472], ["O", "2a", 0.5077, 0.4039, 0.16], ["O", "2a", 0.508, 0.4656, 0.9357], ["O", "2a", 0.5081, 0.1081, 0.5815], ["O", "2a", 0.5091, 0.3227, 0.5081], ["O", "2a", 0.5125, 0.2521, 0.309]], "relaxed_in": "r²SCAN", "starting_structure": "a calculated one from the Alexandria database"}, "values": {"mean_charges_e": {"Ba": 1.63, "Ti": 2.32, "Nb": 2.87, "O": -1.25}, "charges_of_unlike_sites_e": {"Ba1": 1.66, "Ba2": 1.66, "Ba3": 1.58, "O1": -1.24, "O2": -1.21, "O3": -1.23, "O4": -1.19, "O5": -1.2, "O6": -1.23, "O7": -1.26, "O8": -1.25, "O9": -1.27, "O10": -1.27, "O11": -1.24, "O12": -1.27, "O13": -1.3, "O14": -1.3, "O15": -1.24}, "mean_basin_volumes_Å3": {"Ba": 22.5, "Ti": 7.1, "Nb": 9.1, "O": 13.9}}, "ground_state": {"method": "r²SCAN", "program": "our DFT code", "energy_above_hull_meV_per_atom": 15, "magnetic_order": "none"}, "run_times": {"this_property": ["Our DFT code, r²SCAN single point with Bader charges (46 atoms, 81 k-points): 87 s on 16 vCPUs (Intel Xeon)."]}}